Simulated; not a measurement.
{"material": "AlN with Sc on 33.3% of the cation sites, as a (0001) film at +1% biaxial strain", "series": ["AlN with n Sc on cation sites, in a cell of 48 formula units, as a film at +1% strain: the number n changes", "AlN with 16 Sc on cation sites, in a cell of 48 formula units, as a film: the strain changes", "AlN with 16 X on cation sites, in a cell of 48 formula units, as a film at +1% strain: the element X changes"], "method": "Plane-wave PAW DFT in our DFT code, with static nuclei, in a neutral periodic cell of 48 formula units, Al32Sc16N48. Structures were searched with the learned potential PET-MAD, which also proposed the steps, and relaxed on r²SCAN+rVV10's forces at the k-point (¼, ¼, ¼). Values in r²SCAN, PBEsol and LDA are each relaxed again in that functional, on its own lattice, and HSE06's are single points on the r²SCAN+rVV10 structures. Energies, gaps and charges are taken on four k-points that include Γ, after a search for lower electronic states, which also tries spin in the main method, and in the others if the gap is narrow. A gap is between the last filled and the first empty level there, a defect's included. The smooth cutoff is centred at 570 eV, or 510 eV in HSE06. The film is a bulk cell with no surfaces, whose plane is held at this strain from the same composition's stress-free wurtzite phase (positive is tensile). Its height is free. The cations are in one fixed quasi-random arrangement. Coordinations are Hoppe's effective ones, with their weighted bond lengths. The dopants' and vacancies' sites aren't searched again in the reversed state, so it can differ in energy. Uniform reversal is a climbing elastic band on which the columns of atoms along c are held in step. The atoms are otherwise free. A barrier is its top over the starting state. That top wasn't tested for a second unstable direction, so a lower way may lie beside it. The polarisation is half the charge that a reversal moves along c, by Berry phases. Those phases, and the images' and the reversed state's energies, are at (¼, ¼, ¼). The steepest slope is the field along c at which the band's own path would run downhill throughout. Nothing is relaxed in a field, so it only estimates the intrinsic coercive field. Real films switch by nuclei and moving walls, at lower fields. The free path holds no atoms, and its barrier depends on the cell's size. It was searched with PET-MAD, on which its way between the saddles rests. The other methods have only the saddle that is highest in the main one.", "known_errors": ["The checks against measurements give mean differences, for r²SCAN+rVV10 unless another method is named. Our marks were set beforehand. A value's is in brackets, and changes between compositions or stresses have to be within 50% of their size, with 80% going the right way.", "The polarisation, against the remanent one of AlScN, AlBN, AlYN, AlGdN, GaScN and ZnMgO films: 7% off on 15 values (mark 10%); the changes are 37% off; 6 of 6 go the right way. This met our marks.", "The steepest slope of a uniform reversal's energy against its polarisation, in stress-free cells, against alloy films' coercive fields: 4.0 times as large on 9 values (mark 50%). This missed our marks. In clamped AlScN it's 6 times. Films switch by nuclei and moving walls.", "That slope's relative changes, against those of coercive fields: the changes are 39% off; 12 of 14 go the right way. This met our marks.", "Barriers have no measured values. Other dopants weren't checked, nor the effects of vacancies.", "VASP's r²SCAN+rVV10 differs by 1% on 6 barriers (of 228 meV per formula unit on average).", "In undoped crystals, on 24 barriers (of 409 meV per formula unit on average), the differences from the RPA are 3% for r²SCAN+rVV10, 4% for r²SCAN, 8% for PBEsol, 4% for LDA and 2% for HSE06.", "The free path is searched twice, the second time harder, and the lower sound one is kept. ", "Our DFT code warns that the Berry phases' mesh is coarse, but 2×2×4 k-points changed 7 polarisations by 0.2% at most.", "Another quasi-random arrangement of the dopants changed 12 uniform barriers by 4% on average, and 19 meV per formula unit at most."], "starting_state": {"r²SCAN+rVV10": {"a_A": 3.294, "c_A": 4.929, "c_over_a": 1.496, "mean_u": 0.4012, "least_and_most_buckling_of_a_column_A": [0.3, 0.58], "volume_per_cation_site_A3": 23.16, "by_element": {"Al": {"coordination": 4.0, "bond_A": 1.913, "bader_charge_e": 2.49}, "Sc": {"coordination": 4.0, "bond_A": 2.084, "bader_charge_e": 1.89}, "N": {"coordination": 3.8, "bond_A": 1.953, "bader_charge_e": -2.29}}, "mean_stress_in_the_plane_GPa": 2.8}, "gap_eV": {"r²SCAN+rVV10": 3.45, "HSE06": 4.32}}, "uniform_reversal": {"by the layered hexagonal structure": {"motion": "Each buckled layer flattens, and buckles the other way.", "barrier_meV_per_formula_unit": {"r²SCAN+rVV10": 166.7, "r²SCAN": 178.9, "PBEsol": 126.6, "LDA": 116.9, "HSE06": 166.0}, "polarisation_uC_per_cm2": {"r²SCAN+rVV10": 103.2, "r²SCAN": 104.4, "PBEsol": 100.3, "LDA": 99.8}, "steepest_slope_as_a_field_there_and_back_MV_per_cm": {"r²SCAN+rVV10": [18.1, 18.0], "r²SCAN": [18.9, 18.8], "PBEsol": [14.5, 14.4], "LDA": [13.9, 13.9]}, "reversed_state's_energy_meV_per_formula_unit": {"r²SCAN+rVV10": 1.3, "r²SCAN": 1.3, "PBEsol": 1.3, "LDA": 1.4}, "r²SCAN+rVV10": {"anions'_mean_travel_against_the_cations_A": 0.975, "effective_charge_of_an_anion_over_that_travel_e": -3.06, "images": {"charge_switched_uC_per_cm2": [0.0, 7.6, 18.1, 32.0, 49.9, 73.8, 103.4, 133.2, 156.7, 174.4, 188.3, 198.8, 206.4], "energy_meV_per_formula_unit": [0.0, 8.1, 32.2, 68.6, 109.7, 148.5, 166.3, 148.3, 110.1, 69.7, 33.6, 9.4, 1.3], "largest_force_left_eV_per_A": 0.02}}, "top": {"r²SCAN+rVV10": {"a_A": 3.294, "c_A": 4.437, "c_over_a": 1.347, "mean_u": 0.5002, "least_and_most_buckling_of_a_column_A": [-0.01, 0.01], "volume_per_cation_site_A3": 20.85, "by_element": {"Al": {"coordination": 3.8, "bond_A": 1.888, "bader_charge_e": 2.52}, "Sc": {"coordination": 4.5, "bond_A": 2.059, "bader_charge_e": 1.86}, "N": {"coordination": 3.9, "bond_A": 1.935, "bader_charge_e": -2.3}}, "mean_stress_in_the_plane_GPa": -19.5}, "gap_eV": {"r²SCAN+rVV10": 1.72, "HSE06": 2.5}}}}, "lowest_free_path_found": {"search": "PET-MAD relaxed 10 paths, towards 1 reversed state. The one that was kept, by its r²SCAN+rVV10 top, began as the route by the layered hexagonal structure, taken by single columns. It has 19 high summits in PET-MAD, of which r²SCAN+rVV10 refined 1.", "barrier_meV_per_formula_unit": {"r²SCAN+rVV10": 55.3, "r²SCAN": 53.8, "PBEsol": 52.2, "LDA": 52.7, "HSE06": 52.5}, "r²SCAN+rVV10": {"barrier_eV_per_cell": 2.65, "barrier_over_the_lowest_uniform_one": 0.33, "columns_at_the_top": {"under a fifth of the way": 7, "on their way": 2, "over four fifths of the way": 15}}, "top": {"r²SCAN+rVV10": {"a_A": 3.294, "c_A": 4.932, "c_over_a": 1.497, "mean_u": 0.5292, "least_and_most_buckling_of_a_column_A": [-0.58, 0.56], "volume_per_cation_site_A3": 23.17, "by_element": {"Al": {"coordination": 3.9, "bond_A": 1.9, "bader_charge_e": 2.5}, "Sc": {"coordination": 4.0, "bond_A": 2.087, "bader_charge_e": 1.89}, "N": {"coordination": 3.7, "bond_A": 1.942, "bader_charge_e": -2.29}}, "mean_stress_in_the_plane_GPa": 0.3}, "gap_eV": {"r²SCAN+rVV10": 3.16, "HSE06": 4.01}}}, "changes": {"from": "AlN with Sc on 33.3% of the cation sites, as a (0001) film at 0% biaxial strain", "the barrier to uniform reversal by the layered hexagonal structure, in meV per formula unit": {"r²SCAN+rVV10": -62.1, "r²SCAN": -61.9, "PBEsol": -58.8, "LDA": -59.8, "HSE06": -61.4, "methods_agree_on_the_sign": "yes"}, "the barrier on the lowest free path found, in meV per formula unit": {"r²SCAN+rVV10": -6.6, "r²SCAN": -5.5, "PBEsol": -7.7, "LDA": -8.5, "HSE06": -5.8, "methods_agree_on_the_sign": "yes"}, "the polarisation that reverses by the layered hexagonal structure, in μC/cm²": {"r²SCAN+rVV10": -7.3, "r²SCAN": -6.9, "PBEsol": -8.1, "LDA": -8.8, "methods_agree_on_the_sign": "yes"}}, "r²SCAN+rVV10_structure_at_the_top_by_the_layered_hexagonal_structure": {"cell_A": [[9.882, 0.0, 0.0], [0.0, 11.411, 0.0], [0.0, 0.0, 8.874]], "fractional_positions": {"Al": "0.9994 0.0140 0.9736; 0.1611 0.2492 0.9728; 0.9974 0.1628 0.2317; 0.9938 0.0066 0.4766; 0.1584 0.2484 0.4769; 0.9933 0.1695 0.7187; 0.1573 0.4151 0.7204; 0.9969 0.6738 0.2285; 0.1609 0.9251 0.2281; 0.9915 0.4994 0.4769; 0.9936 0.6674 0.7192; 0.1594 0.9225 0.7222; 0.3314 0.1661 0.2273; 0.5022 0.4086 0.2309; 0.5059 0.2463 0.4756; 0.3351 0.4957 0.9744; 0.5041 0.7416 0.9699; 0.5051 0.9184 0.2297; 0.5097 0.7499 0.4807; 0.5079 0.9135 0.7214; 0.8348 0.2487 0.9727; 0.6687 0.1616 0.2325; 0.6723 0.9984 0.4769; 0.8308 0.2477 0.4780; 0.6732 0.1625 0.7204; 0.8340 0.4139 0.7207; 0.6658 0.4989 0.9736; 0.8379 0.9229 0.2311; 0.6721 0.4995 0.4782; 0.8314 0.7541 0.4772; 0.6755 0.6680 0.7215; 0.8381 0.9206 0.7190", "Sc": "0.1627 0.4108 0.2264; 0.9972 0.4969 0.9692; 0.1639 0.7569 0.9746; 0.1582 0.7546 0.4751; 0.3350 0.9964 0.9765; 0.5036 0.2511 0.9806; 0.3383 0.9998 0.4744; 0.3280 0.1687 0.7241; 0.5085 0.4161 0.7236; 0.3363 0.6674 0.2249; 0.3336 0.4924 0.4760; 0.3347 0.6690 0.7252; 0.6702 0.9987 0.9746; 0.8299 0.4102 0.2284; 0.8310 0.7571 0.9721; 0.6700 0.6663 0.2289", "N": "0.9982 0.0038 0.2291; 0.1628 0.2342 0.2293; 0.9946 0.1681 0.4776; 0.1485 0.4111 0.4755; 0.9984 0.0070 0.7213; 0.1491 0.2550 0.7210; 0.9978 0.1742 0.9730; 0.1762 0.4100 0.9724; 0.9958 0.5141 0.2270; 0.1562 0.7608 0.2262; 0.9844 0.6608 0.4796; 0.1537 0.9294 0.4743; 0.9962 0.5010 0.7206; 0.1521 0.7587 0.7233; 0.9974 0.6670 0.9693; 0.1527 0.9304 0.9761; 0.3368 0.9997 0.2275; 0.5015 0.2435 0.2318; 0.3321 0.1804 0.4742; 0.5162 0.4082 0.4764; 0.3354 0.9865 0.7236; 0.5132 0.2405 0.7235; 0.3217 0.1718 0.9771; 0.5015 0.4259 0.9765; 0.3432 0.4892 0.2277; 0.5032 0.7611 0.2289; 0.3437 0.6723 0.4766; 0.5166 0.9110 0.4786; 0.3214 0.4913 0.7229; 0.5166 0.7516 0.7219; 0.3418 0.6591 0.9740; 0.5035 0.8994 0.9727; 0.6688 0.9987 0.2319; 0.8332 0.2348 0.2314; 0.6682 0.1622 0.4750; 0.8322 0.4123 0.4791; 0.6713 0.9993 0.7200; 0.8309 0.2498 0.7192; 0.6791 0.1700 0.9778; 0.8198 0.4083 0.9703; 0.6559 0.4922 0.2303; 0.8431 0.7626 0.2309; 0.6715 0.6650 0.4782; 0.8360 0.9188 0.4779; 0.6829 0.5076 0.7210; 0.8340 0.7562 0.7190; 0.6611 0.6582 0.9720; 0.8490 0.9286 0.9728"}}, "run_times": ["one route's r²SCAN+rVV10 relaxations and elastic bands in our DFT code, with starts and steps from PET-MAD (96 atoms): 608 s on 8 vCPUs (AMD EPYC).", "a search for paths with PET-MAD, and its r²SCAN+rVV10 saddles in our DFT code, 2 runs (96 atoms): 1,943 to 5,145 s each on 16 vCPUs (AMD EPYC, Intel Xeon).", "r²SCAN+rVV10 single points in our DFT code, with a search for lower electronic states and Bader charges (96 atoms): 197 s on 16 vCPUs (AMD EPYC).", "the phases, bands and saddle relaxed again in r²SCAN, in our DFT code, with steps from PET-MAD (96 atoms): 468 s on 8 vCPUs (AMD EPYC).", "r²SCAN single points in our DFT code, with a search for lower electronic states (96 atoms): 124 s on 16 vCPUs (AMD EPYC).", "the phases, bands and saddle relaxed again in PBEsol, in our DFT code, with steps from PET-MAD (96 atoms): 310 s on 8 vCPUs (AMD EPYC).", "PBEsol single points in our DFT code, with a search for lower electronic states (96 atoms): 32 s on 16 vCPUs (AMD EPYC).", "the phases, bands and saddle relaxed again in LDA, in our DFT code, with steps from PET-MAD (96 atoms): 281 s on 8 vCPUs (AMD EPYC).", "LDA single points in our DFT code, with a search for lower electronic states (96 atoms): 29 s on 16 vCPUs (AMD EPYC).", "HSE06 single points in our DFT code, with a search for lower electronic states (96 atoms): 38 s on one H100.", "r²SCAN+rVV10 single points in our DFT code, with a search for lower electronic states and Berry phases (96 atoms): 220 s on 16 vCPUs (AMD EPYC).", "r²SCAN single points in our DFT code, with a search for lower electronic states and Berry phases (96 atoms): 207 s on 16 vCPUs (AMD EPYC).", "PBEsol single points in our DFT code, with a search for lower electronic states and Berry phases (96 atoms): 63 s on 16 vCPUs (AMD EPYC).", "LDA single points in our DFT code, with a search for lower electronic states and Berry phases (96 atoms): 62 s on 16 vCPUs (AMD EPYC)."]}